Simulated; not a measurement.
{"formula": "Hg5I2", "space_group": "C2/m", "property": "orbital make-up of the electronic states", "method": {"name": "r²SCAN+rVV10, with Löwdin's projections of the states", "program": "our DFT code", "known_error": "In our tests on 61 crystals, our DFT code and VASP agreed within 0.05 eV on a centre and 1 point on a share nine times in ten, but another choice of orbitals often changes a share by 10 to 60% of itself, and typically moves a centre by 0.1 eV, or by 0.3 for an early metal's d and 0.7 for a metal's p."}, "notes": ["Our DFT code projects the states on free atoms' orbitals, made orthogonal by Löwdin's method, and our own script averages over energy, so counts and shares are approximate.", "A shell's centre is the mean energy of the middle 80% of its filled states, over all its element's atoms, and its marks are the means around their 10% and 90% points. Its count includes its share of the bonds, so a formally empty shell has one too.", "Energies are from the valence-band top, and states are counted down to −17 eV. A shell may have gaps between its marks, so its centre is a mean and needn't be a level. Weight in a distant band can pull a mark far out, and the centre too.", "The shares of the highest filled and the lowest empty state are means over any states that are degenerate with them. Those within 0.3 eV can differ, since a flatter band nearby can outweigh that state.", "These states are calculated without spin–orbit coupling, which would split Hg 5d and I 5p.", "The remaining notes are on the crystal's structure and ground state.", "Without spin–orbit coupling, a narrow gap in r²SCAN+rVV10 of a compound of Sb, Te, Hg or Tl can be too wide as well as too narrow.", "With spin–orbit coupling a gap in r²SCAN+rVV10 is usually too narrow, so it needn't be nearer the real one than the gap without."], "caution": "Some of these results are doubtful; see the notes after them.", "values": {"filled_shells": {"Hg 5d": {"electrons_per_atom": 10.0, "centre_eV": -5.98, "lower_mark_eV": -7.1, "upper_mark_eV": -5.2}, "I 5p": {"electrons_per_atom": 5.5, "centre_eV": -2.06, "lower_mark_eV": -4.7, "upper_mark_eV": -0.8}}, "shares_within_0.3_eV_of_the_valence_band_top_percent": {"I 5p": 24, "Hg 5d": 4, "the rest": 71}, "shares_within_0.3_eV_of_the_conduction_band_bottom_percent": {"I 5p": 23, "Hg 5d": 4, "the rest": 73}, "shares_of_the_highest_filled_state_percent": {"I 5p": 21, "Hg 5d": 3, "the rest": 76}, "shares_of_the_lowest_empty_state_percent": {"I 5p": 3, "the rest": 97}}, "structure": {"cell": {"a": 11.493, "b": 6.673, "c": 6.926, "beta": 124.67}, "sites": [["Hg", "2a", 0, 0, 0], ["Hg", "4e", 0.25, 0.25, 0], ["Hg", "4i", 0.1267, 0, 0.5396], ["I", "4i", 0.3929, 0, 0.628]], "relaxed_in": "r²SCAN+rVV10", "starting_structure": "a calculated one from the Alexandria database"}, "ground_state": {"method": "r²SCAN+rVV10", "program": "our DFT code", "energy_above_hull_meV_per_atom": 17, "magnetic_order": "none"}, "notes_on_the_results": {"notes": ["The rest of the states lies in shells that aren't named, such as most elements' outer s, or in no orbital, as between the atoms. At the valence-band top and conduction-band bottom it is so large that the named shells are a poor description. Most metals' empty p shells aren't projected on, so their neighbours' counts and shares take in part of that weight."]}, "run_times": {"this_property": ["Our DFT code, r²SCAN+rVV10 single point with density of states (7 atoms, 6×6×6 k-mesh, 12×12×12 k-mesh for the density of states): 39 s on 16 vCPUs (AMD EPYC)."]}}